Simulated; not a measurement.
{"subject": "A step of wet etching: the Si–Si bond of SiH₂(OH)–Si(GeH₃)₃, attacked in water by peracetic acid, as an oxidant, with 3 further water molecules", "context": "The cluster is a free molecule that stands for one site of SiGe, with no lattice to hold it. The etchant is met in mixtures of HF, H₂O₂ and acetic acid. Clusters and etchants are crossed systematically, so this needn't be a workable etch, and one step's rate isn't a film's etch rate.", "cluster_smiles": "O[SiH2:1][Si:2]([GeH3])([GeH3])[GeH3]", "etchant_smiles": "[OH:3][O:4]C(C)=O", "numbered_atoms": "1 is the centre, 2 leaves it, and 3 or an atom like it attacks, and parts from 4. Protons on N, O, S and halogens are free to move, so the names are of the starting forms.", "total_charge": 0, "method": {"search": "A learned potential (OrbMol-v2), with a correction for the solvent that we fitted to DFT, searched at random for the complexes, intermediates and saddles, with protons passing directly or by way of the other molecules. It kept only paths on which the named etchant breaks the named bond, though a water may bind the centre too, and which leave the cluster's other bonds whole. So an attack by another of the molecules, on another bond or on a capping group may be faster. Most of that search ran on a quicker network that we taught to copy the potential, which then refined the lowest. All structures are closed shells, so no path by way of radicals, or of the solid's own electrons and holes, was searched.", "structures_and_vibrations": "B3LYP-D4 in PySCF, in a C-PCM continuum of water with SMD's radii (but at least 2 Å for metals), then converged the lowest candidates, followed each saddle downhill to both its ends by relaxations in short steps, and gave the vibrations, by differences of its forces. Its basis is def2-SVP on H to F, and def2-TZVP on heavier atoms without the main groups' f functions, with diffuse functions on N, chalcogens and halogens. Every structure, vibration and energy here is from DFT or beyond. ", "energies": "Final energies are single points by PySCF, in the def2-TZVPD basis with density fitting, in SMD's continuum of water at 25 °C, with SMD18's radii for Br and I and at least 2 Å for each metal. Elements past Kr have def2's scalar-relativistic core potentials, and there is no other relativity, no spin–orbit coupling and no counterpoise correction. The second continuum is C-PCM, with 1.2 times the van der Waals radii (1.32 Å for H, and at least 2.4 Å for metals) and no surface tensions. The values in a vacuum are on the same structures. There most ions with two or more negative charges don't bind their last electrons, which only the basis holds in. CCSD(T) is a composite estimate of its basis limit in a vacuum, with ωB97M-V's solvation energy added: Hartree–Fock in quadruple zeta, MP2's correlation extrapolated from triple and quadruple zeta (both by PySCF), and Psi4's DLPNO-CCSD(T) less its local MP2 in triple zeta, with its normal cut-offs, but for a tight one on pairs and looser ones on triples. The bases are jun-cc-pV(n+d)Z for H, B to F and Al to Cl, cc-pwCVnZ for the d block, and aug-cc-pwCVnZ less its highest diffuse shell for the heavier p block, with core potentials from Cu on. The d block's outer cores and the heavier p block's d shells are correlated, and other cores are frozen. On 14 small reactions of ours, the local approximation was 0.014 eV (0.6% of their mean size) from canonical CCSD(T) on average, and at most 0.04 eV (3%), and bound every complex a little too weakly.", "charges_and_bond_orders": "Charges, Wiberg's bond orders (both in intrinsic atomic orbitals) and frontier levels are ωB97M-V's in SMD. Atoms are numbered by their lines in that point's own structure, and angles are in degrees.", "free_energies": "A free energy adds to each method's energy the zero-point and thermal terms of a rigid rotor and harmonic oscillator, with Grimme's free-rotor entropy for soft modes, at 1 mol/L. Each state is the lowest arrangement that was found for it, with no symmetry number or entropy of conformers, so values are for one bond. Changes of conformer and of hydrogen bonds, the moves of protons away from an intermediate's centre or within the reactants' and products' complexes, and a metal's uptake of water are all taken to be fast.", "barriers_and_rates": "The barrier is the largest rise in free energy along the path, from the separate reactants, their complex, or any intermediate that is reached before that rise's top. B3LYP-D4, with estimated thermal terms, judges which minima off the path are so reached. But where such a minimum seemed deep enough to raise the barrier, and its way in lay within about 30 kJ/mol of that top, ωB97M-V at 25 °C settles it for all methods. Every method's barrier is along the path that is lowest by ωB97M-V, which needn't be its own lowest. Rates are Eyring's, with no tunnelling or recrossing. The continuum is that of pure water at 25 °C at every temperature, which is a rough stand-in for a hot or concentrated bath, and its own entropy is counted in the energy. Bringing molecules together costs a gas's entropy here, so a barrier from the separate reactants probably grows too fast with temperature, by roughly 15 kJ/mol in 100 K, and these rates give no reliable activation energy."}, "known_errors": "These calculations missed their check against measurements, in every method. On 31 measured rates of molecules in water, ωB97M-V's barriers are 13 kJ/mol (17%) off on average, which is over a hundredfold in rate. It orders 49 of 53 clearly different pairs of molecules' rates rightly, but its differences are about as far off as the measured ones are large. Against 19 etch rates of Si, Ge and their compounds, each taken as one site's barrier, it's 27 kJ/mol (30%) off, and orders only 16 of 21 clear pairs rightly, so it doesn't predict selectivities. Its 22 activation energies are 30 kJ/mol (51%) too low on average. No molecule tested an oxidation, fluoride's attack on Si, or any bond of Si or Ge but Si–O, and nothing tested HfO₂, ZrO₂, a low-k film or any III–V compound but AlN. For Si–Si and Si–H bonds, ωB97M-V's barriers are 4 kJ/mol (5%) off on average against five etch rates of silicon, in baths with no oxidant. In our oxidations by peroxides, ωB97M-V is on average 14 kJ/mol (about 12% of the barrier) above CCSD(T) at 100 highest saddles whose O–O is over 1.7 Å, by up to 49, but on average level with it at 292 shorter ones. So a barrier with a long O–O is probably too high, and its choice between two mechanisms with unlike O–O lengths is unreliable. The products' complex is the lowest oxidised form that was found, which may lie further steps beyond the last saddle. In our own tests, three new searches in place of the one, with an earlier and less thorough way of following them up, moved 102 barriers by 4 kJ/mol (6%) on average, 13 of them by over 10, and by at most 26. Converging and vibrating the structures again in a triple-zeta basis on every atom moved 21 smaller cases' barriers by 1.2 kJ/mol (1.4%) on average, and by at most 4. The forces leave out the grid's response. Adding it, on a finer grid, moved 34 structures' free energies by 0.3 kJ/mol on average (0.4% of a typical barrier), and by at most 3.", "separate_reactants": {"about": "The zero of every level is the cluster alone at 1 mol/L, and the etchant together with its waters at 1 mol/L, each in the continuum.", "cluster": {"centre": "Si2", "centre's_charge": 0.9, "centre's_neighbours": [{"atoms": "Si2–Si3", "group": "Si(Ge)(Ge)(Ge), which leaves", "length_ang": 2.341, "bond_order": 0.95, "charge": -0.11}, {"atoms": "Si2–O1", "group": "OH", "length_ang": 1.671, "bond_order": 0.75, "charge": -0.91, "hydrogen_bonds_accepted": 0, "angle_from_the_leaving_atom": 112}, {"atoms": "Si2–H8", "group": "H", "length_ang": 1.484, "bond_order": 0.93, "charge": -0.15, "angle_from_the_leaving_atom": 112}, {"atoms": "Si2–H9", "group": "H", "length_ang": 1.49, "bond_order": 0.9, "charge": -0.17, "angle_from_the_leaving_atom": 110}], "highest_filled_eV": -9.312, "lowest_empty_eV": 0.725, "imaginary_modes_counted_as_real_per_cm": ["11i"]}, "etchant_with_its_waters": {"molecules": "C₂H₄O₃ + 3 H₂O", "highest_filled_eV": -11.032}}, "mechanism": "oxidation in several steps", "lowest_path_found": [{"point": "the reactants' complex", "molecules": "Ge₃Si₂H₁₂O + C₂H₄O₃ + 3 H₂O", "free_energy_at_25_C_kJ_per_mol": {"ωB97M-V": 21.5, "PBE0-D3(BJ)": 18.2, "r²SCAN-D4": 22.2, "LC-ωPBE-D3(BJ)": 19.6, "ωB97M-V in C-PCM": 29.8}, "energy_without_thermal_terms_by_ωB97M-V_kJ_per_mol": -40.3, "centre": "Si2", "centre's_charge": 0.88, "centre's_neighbours": [{"atoms": "Si2–Si3", "group": "Si(Ge)(Ge)(Ge), which leaves", "length_ang": 2.345, "bond_order": 0.95, "charge": -0.11}, {"atoms": "Si2–O1", "group": "OH", "length_ang": 1.671, "bond_order": 0.74, "charge": -0.88, "hydrogen_bonds_accepted": 1, "angle_from_the_leaving_atom": 112}, {"atoms": "Si2–H16", "group": "H", "length_ang": 1.489, "bond_order": 0.91, "charge": -0.16, "angle_from_the_leaving_atom": 110}, {"atoms": "Si2–H17", "group": "H", "length_ang": 1.483, "bond_order": 0.93, "charge": -0.15, "angle_from_the_leaving_atom": 112}]}, {"point": "saddle 1", "what": "Between the two ends of its descents, Si2–O7 forms, H31 moves from O13 to O14 and H34 moves from O7 to O13.", "unstable_mode_per_cm": "536i", "that_mode_mostly_changes": ["O14–H31", "O13–H31"], "free_energy_at_25_C_kJ_per_mol": {"ωB97M-V": 63.0, "PBE0-D3(BJ)": 60.9, "r²SCAN-D4": 53.7, "LC-ωPBE-D3(BJ)": 60.8, "ωB97M-V in C-PCM": 85.7}, "energy_without_thermal_terms_by_ωB97M-V_kJ_per_mol": -4.6, "note": "By ωB97M-V, with the thermal terms, it lies under a neighbouring minimum, and so is no barrier from that side.", "centre": "Si2", "centre's_charge": 0.91, "centre's_neighbours": [{"atoms": "Si2–Si3", "group": "Si(Ge)(Ge)(Ge), which leaves", "length_ang": 2.381, "bond_order": 0.9, "charge": -0.11}, {"atoms": "Si2–O1", "group": "OH", "length_ang": 1.775, "bond_order": 0.55, "charge": -0.91, "hydrogen_bonds_accepted": 1, "angle_from_the_leaving_atom": 97}, {"atoms": "Si2–O7", "group": "O(O)", "length_ang": 1.965, "bond_order": 0.38, "charge": -0.51, "hydrogen_bonds_accepted": 1, "angle_from_the_leaving_atom": 92}, {"atoms": "Si2–H16", "group": "H", "length_ang": 1.488, "bond_order": 0.9, "charge": -0.18, "angle_from_the_leaving_atom": 112}, {"atoms": "Si2–H17", "group": "H", "length_ang": 1.488, "bond_order": 0.87, "charge": -0.18, "angle_from_the_leaving_atom": 126}], "other_changing_bonds": [{"atoms": "O7–H34", "length_ang": 1.601, "bond_order": 0.16}, {"atoms": "O13–H31", "length_ang": 1.198, "bond_order": 0.43}, {"atoms": "O14–H31", "length_ang": 1.223, "bond_order": 0.41}]}, {"point": "intermediate 1", "what": "an adduct", "molecules": "Ge₃Si₂C₂H₁₅O₄⁻ + H₃O⁺ + 2 H₂O", "free_energy_at_25_C_kJ_per_mol": {"ωB97M-V": 67.6, "PBE0-D3(BJ)": 66.9, "r²SCAN-D4": 60.0, "LC-ωPBE-D3(BJ)": 66.6, "ωB97M-V in C-PCM": 92.0}, "energy_without_thermal_terms_by_ωB97M-V_kJ_per_mol": -7.9, "centre": "Si2", "centre's_charge": 0.92, "centre's_neighbours": [{"atoms": "Si2–Si3", "group": "Si(Ge)(Ge)(Ge), which leaves", "length_ang": 2.384, "bond_order": 0.89, "charge": -0.11}, {"atoms": "Si2–O1", "group": "OH", "length_ang": 1.79, "bond_order": 0.53, "charge": -0.9, "hydrogen_bonds_accepted": 1, "angle_from_the_leaving_atom": 96}, {"atoms": "Si2–O7", "group": "O(O)", "length_ang": 1.928, "bond_order": 0.4, "charge": -0.53, "hydrogen_bonds_accepted": 1, "angle_from_the_leaving_atom": 92}, {"atoms": "Si2–H16", "group": "H", "length_ang": 1.489, "bond_order": 0.89, "charge": -0.19, "angle_from_the_leaving_atom": 112}, {"atoms": "Si2–H17", "group": "H", "length_ang": 1.489, "bond_order": 0.87, "charge": -0.19, "angle_from_the_leaving_atom": 126}]}, {"point": "saddle 2", "what": "Between the two ends of its descents, Si3–O7 forms, Si2–Si3 breaks and O7–O8 breaks.", "unstable_mode_per_cm": "355i", "that_mode_mostly_changes": ["O7–O8", "Si3–O7"], "free_energy_at_25_C_kJ_per_mol": {"ωB97M-V": 79.7, "PBE0-D3(BJ)": 71.0, "r²SCAN-D4": 43.1, "LC-ωPBE-D3(BJ)": 96.5, "ωB97M-V in C-PCM": 88.4}, "energy_without_thermal_terms_by_ωB97M-V_kJ_per_mol": 8.5, "centre": "Si2", "centre's_charge": 1.02, "centre's_neighbours": [{"atoms": "Si2–Si3", "group": "Si(Ge)(Ge)(Ge), which leaves", "length_ang": 2.423, "bond_order": 0.75, "charge": -0.09}, {"atoms": "Si2–O1", "group": "OH", "length_ang": 1.726, "bond_order": 0.63, "charge": -0.85, "hydrogen_bonds_accepted": 1, "angle_from_the_leaving_atom": 129}, {"atoms": "Si2–O7", "group": "O(O)", "length_ang": 1.793, "bond_order": 0.48, "charge": -0.53, "hydrogen_bonds_accepted": 1, "angle_from_the_leaving_atom": 77}, {"atoms": "Si2–H16", "group": "H", "length_ang": 1.532, "bond_order": 0.78, "charge": -0.26, "angle_from_the_leaving_atom": 87}, {"atoms": "Si2–H17", "group": "H", "length_ang": 1.491, "bond_order": 0.87, "charge": -0.21, "angle_from_the_leaving_atom": 117}], "other_changing_bonds": [{"atoms": "Si3–O7", "length_ang": 2.664, "bond_order": 0.11}, {"atoms": "O7–O8", "length_ang": 1.576, "bond_order": 0.81}]}, {"point": "the products' complex", "molecules": "Ge₃Si₂H₁₂O₂ + C₂H₄O₂ + 3 H₂O", "free_energy_at_25_C_kJ_per_mol": {"ωB97M-V": -493.9, "PBE0-D3(BJ)": -468.3, "r²SCAN-D4": -476.0, "LC-ωPBE-D3(BJ)": -483.7, "ωB97M-V in C-PCM": -485.3}, "energy_without_thermal_terms_by_ωB97M-V_kJ_per_mol": -564.8, "centre": "Si2", "centre's_charge": 1.37, "centre's_neighbours": [{"atoms": "Si2–Si3", "group": "Si(Ge)(Ge)(Ge)(O), which leaves", "length_ang": 3.145, "bond_order": 0, "charge": 0.61}, {"atoms": "Si2–O1", "group": "OH", "length_ang": 1.647, "bond_order": 0.77, "charge": -0.9, "hydrogen_bonds_accepted": 1}, {"atoms": "Si2–O7", "group": "O(Si)", "length_ang": 1.64, "bond_order": 0.73, "charge": -1.0, "hydrogen_bonds_accepted": 0}, {"atoms": "Si2–H16", "group": "H", "length_ang": 1.478, "bond_order": 0.88, "charge": -0.19}, {"atoms": "Si2–H17", "group": "H", "length_ang": 1.476, "bond_order": 0.88, "charge": -0.19}]}], "barrier": {"at_25_C_kJ_per_mol": {"ωB97M-V": 79.7, "PBE0-D3(BJ)": 71.0, "r²SCAN-D4": 60.0, "LC-ωPBE-D3(BJ)": 96.5, "ωB97M-V in C-PCM": 92.0}, "range_over_the_methods_kJ_per_mol": 36.5, "that_range_as_percent_of_ωB97M-V's_barrier": 46, "by_ωB97M-V_it_runs": "from the separate reactants to saddle 2", "its_parts_by_ωB97M-V_kJ_per_mol": {"energy_in_a_vacuum": 0.9, "the_continuum": 7.6, "zero_point_energy": 7.4, "thermal_enthalpy": -4.2, "minus_T_times_entropy": 68.0}, "the_same_rise_by_the_structures'_B3LYP-D4_kJ_per_mol": 73.6}, "rates": [{"celsius": 25, "barrier_by_ωB97M-V_kJ_per_mol": 79.7, "log10_of_the_rate_per_second_with_1_mol_per_L_of_etchant": {"ωB97M-V": -1.2, "PBE0-D3(BJ)": 0.4, "r²SCAN-D4": 2.3, "LC-ωPBE-D3(BJ)": -4.1, "ωB97M-V in C-PCM": -3.3}, "log10_of_the_dilute_rate_constant_from_the_separate_reactants_by_ωB97M-V_L_per_mol_s": -1.2}, {"celsius": 80, "barrier_by_ωB97M-V_kJ_per_mol": 92.0, "log10_of_the_rate_per_second_with_1_mol_per_L_of_etchant": {"ωB97M-V": -0.7, "PBE0-D3(BJ)": 0.6, "r²SCAN-D4": 2.2, "LC-ωPBE-D3(BJ)": -3.2, "ωB97M-V in C-PCM": -2.6}}], "another_path": {"mechanism": "oxidation in several steps", "points": ["the reactants' complex", "saddle 1", "intermediate 1", {"point": "saddle 3", "what": "Between the two ends of its descents, H35 moves from O14 to O1 and H36 moves from O12 to O14.", "unstable_mode_per_cm": "522i", "that_mode_mostly_changes": ["O14–H36", "O12–H36"], "free_energy_at_25_C_kJ_per_mol": {"ωB97M-V": 63.0, "PBE0-D3(BJ)": 61.1, "r²SCAN-D4": 53.4, "LC-ωPBE-D3(BJ)": 60.8, "ωB97M-V in C-PCM": 84.8}, "energy_without_thermal_terms_by_ωB97M-V_kJ_per_mol": -5.0, "note": "By ωB97M-V, with the thermal terms, it lies under a neighbouring minimum, and so is no barrier from that side.", "centre": "Si2", "centre's_charge": 0.91, "centre's_neighbours": [{"atoms": "Si2–Si3", "group": "Si(Ge)(Ge)(Ge), which leaves", "length_ang": 2.383, "bond_order": 0.89, "charge": -0.11}, {"atoms": "Si2–O1", "group": "OH", "length_ang": 1.801, "bond_order": 0.52, "charge": -0.89, "hydrogen_bonds_accepted": 1, "angle_from_the_leaving_atom": 96}, {"atoms": "Si2–O7", "group": "O(O)", "length_ang": 1.916, "bond_order": 0.41, "charge": -0.53, "hydrogen_bonds_accepted": 1, "angle_from_the_leaving_atom": 92}, {"atoms": "Si2–H16", "group": "H", "length_ang": 1.489, "bond_order": 0.9, "charge": -0.19, "angle_from_the_leaving_atom": 112}, {"atoms": "Si2–H17", "group": "H", "length_ang": 1.489, "bond_order": 0.87, "charge": -0.18, "angle_from_the_leaving_atom": 126}], "other_changing_bonds": [{"atoms": "O1–H35", "length_ang": 1.557, "bond_order": 0.18}, {"atoms": "O12–H36", "length_ang": 1.175, "bond_order": 0.45}, {"atoms": "O14–H35", "length_ang": 1.026, "bond_order": 0.66}, {"atoms": "O14–H36", "length_ang": 1.25, "bond_order": 0.39}]}, {"point": "intermediate 2", "what": "an adduct", "molecules": "Ge₃Si₂C₂H₁₆O₄ + 3 H₂O", "free_energy_at_25_C_kJ_per_mol": {"ωB97M-V": 32.7, "PBE0-D3(BJ)": 39.4, "r²SCAN-D4": 36.9, "LC-ωPBE-D3(BJ)": 34.2, "ωB97M-V in C-PCM": 45.5}, "energy_without_thermal_terms_by_ωB97M-V_kJ_per_mol": -38.3, "centre": "Si2", "centre's_charge": 0.85, "centre's_neighbours": [{"atoms": "Si2–Si3", "group": "Si(Ge)(Ge)(Ge), which leaves", "length_ang": 2.361, "bond_order": 0.94, "charge": -0.09}, {"atoms": "Si2–O1", "group": "OH₂", "length_ang": 2.118, "bond_order": 0.29, "charge": -0.72, "hydrogen_bonds_accepted": 0, "angle_from_the_leaving_atom": 92}, {"atoms": "Si2–O7", "group": "O(O)", "length_ang": 1.807, "bond_order": 0.51, "charge": -0.52, "hydrogen_bonds_accepted": 1, "angle_from_the_leaving_atom": 99}, {"atoms": "Si2–H16", "group": "H", "length_ang": 1.479, "bond_order": 0.92, "charge": -0.16, "angle_from_the_leaving_atom": 114}, {"atoms": "Si2–H17", "group": "H", "length_ang": 1.476, "bond_order": 0.91, "charge": -0.15, "angle_from_the_leaving_atom": 124}]}, {"point": "saddle 4", "what": "Between the two ends of its descents, Si2–O8 forms, Si3–O7 forms, Si2–Si3 breaks and O7–O8 breaks.", "unstable_mode_per_cm": "480i", "that_mode_mostly_changes": ["O7–O8", "Si3–O7"], "free_energy_at_25_C_kJ_per_mol": {"ωB97M-V": 84.3, "PBE0-D3(BJ)": 72.2, "r²SCAN-D4": 41.2, "LC-ωPBE-D3(BJ)": 105.2, "ωB97M-V in C-PCM": 96.2}, "energy_without_thermal_terms_by_ωB97M-V_kJ_per_mol": 21.5, "centre": "Si2", "centre's_charge": 0.97, "centre's_neighbours": [{"atoms": "Si2–Si3", "group": "Si(Ge)(Ge)(Ge)(O), which leaves", "length_ang": 2.454, "bond_order": 0.7, "charge": -0.02}, {"atoms": "Si2–O1", "group": "OH₂", "length_ang": 1.947, "bond_order": 0.38, "charge": -0.7, "hydrogen_bonds_accepted": 0, "angle_from_the_leaving_atom": 95}, {"atoms": "Si2–O7", "group": "O(O)(Si)", "length_ang": 1.721, "bond_order": 0.62, "charge": -0.57, "hydrogen_bonds_accepted": 0, "angle_from_the_leaving_atom": 69}, {"atoms": "Si2–O8", "group": "O(C)(O)", "length_ang": 2.858, "bond_order": 0.06, "charge": -0.35, "hydrogen_bonds_accepted": 0, "angle_from_the_leaving_atom": 101}, {"atoms": "Si2–H16", "group": "H", "length_ang": 1.479, "bond_order": 0.9, "charge": -0.17, "angle_from_the_leaving_atom": 115}, {"atoms": "Si2–H17", "group": "H", "length_ang": 1.477, "bond_order": 0.9, "charge": -0.17, "angle_from_the_leaving_atom": 128}], "other_changing_bonds": [{"atoms": "Si3–O7", "length_ang": 2.429, "bond_order": 0.19}, {"atoms": "O7–O8", "length_ang": 1.692, "bond_order": 0.66}]}, "the products' complex"], "barrier_at_25_C_kJ_per_mol": {"ωB97M-V": 84.3, "PBE0-D3(BJ)": 72.2, "r²SCAN-D4": 60.0, "LC-ωPBE-D3(BJ)": 105.2, "ωB97M-V in C-PCM": 96.2}}, "net_reaction": {"about": "That bond's reaction with the neutral reagent, between separate molecules in the continuum with no explicit water, each at 1 mol/L but for water, which is pure. The path's own products may differ from these, as by taking up water. Against eight measured equilibria, ωB97M-V's net reactions are 28 kJ/mol (109%) too favourable for the four in which HF replaces a borate's OH, and 6 (47%) off on average for the rest.", "smiles": "CC(=O)OO + O[SiH2][Si]([GeH3])([GeH3])[GeH3] >> CC(=O)O + O[SiH2]O[Si]([GeH3])([GeH3])[GeH3]", "free_energy_at_25_C_kJ_per_mol": {"ωB97M-V": -507.0, "PBE0-D3(BJ)": -477.1, "r²SCAN-D4": -484.8, "LC-ωPBE-D3(BJ)": -496.0, "CCSD(T)": -512.5, "ωB97M-V in C-PCM": -505.3}, "energy_without_thermal_terms_by_ωB97M-V_kJ_per_mol": -514.1}, "starts_in_the_search": 7804, "series": ["SiH₂(OH) bound to a larger piece of Si or SiGe, in which what changes is the group that leaves", "SiH₂(OH)–Si(GeH₃)₃ with each etchant"], "structures_ang": {"the separate cluster": ["O 2.427 1.069 -1.700", "Si 0.762 0.986 -1.816", "Si -0.188 -0.009 0.078", "Ge -2.569 -0.072 -0.149", "Ge 0.663 -2.236 0.282", "Ge 0.410 1.251 2.021", "H 2.909 0.254 -1.489", "H 0.333 2.397 -1.973", "H 0.366 0.236 -3.041", "H -3.146 1.354 -0.273", "H -2.982 -0.871 -1.404", "H -3.207 -0.745 1.084", "H 2.204 -2.222 0.387", "H 0.101 -2.924 1.544", "H 0.274 -3.086 -0.947", "H 1.944 1.315 2.180", "H -0.124 2.696 1.922", "H -0.178 0.606 3.294"], "the reactants' complex": ["O 0.747 0.542 -1.988", "Si 0.360 1.874 -1.056", "Si 0.545 1.414 1.236", "Ge 2.821 1.703 1.919", "Ge -0.105 -0.828 1.768", "Ge -0.826 2.955 2.448", "O -1.189 -1.164 -2.368", "O -1.929 -0.784 -1.205", "C -2.996 0.017 -1.486", "C -3.676 0.407 -0.209", "O -3.292 0.360 -2.606", "O -0.243 -3.734 -1.701", "O 2.398 -3.378 -1.056", "O 2.945 -0.736 -1.343", "H 1.593 0.045 -1.751", "H 1.242 3.018 -1.414", "H -1.031 2.226 -1.433", "H 3.362 3.083 1.485", "H 2.947 1.594 3.453", "H 3.734 0.621 1.300", "H -1.633 -0.970 1.890", "H 0.404 -1.825 0.710", "H 0.517 -1.218 3.128", "H -0.408 4.413 2.164", "H -0.706 2.709 3.967", "H -2.307 2.791 2.047", "H 3.258 -0.406 -0.485", "H -3.112 1.244 0.234", "H -3.676 -0.420 0.512", "H -4.699 0.736 -0.430", "H -0.602 -2.847 -1.926", "H -0.749 -4.014 -0.923", "H 2.751 -1.699 -1.198", "H 1.437 -3.523 -1.252", "H -0.391 -0.542 -2.293", "H 2.511 -3.662 -0.136"], "saddle 1": ["O -2.552 -0.432 -1.875", "Si -0.812 -0.101 -1.761", "Si -0.821 0.665 0.494", "Ge -2.827 0.061 1.657", "Ge -0.867 3.060 0.451", "Ge 0.934 0.068 2.012", "O 1.151 -0.180 -1.782", "O 1.738 1.052 -1.328", "C 3.066 0.988 -1.159", "C 3.604 2.302 -0.670", "O 3.727 -0.010 -1.378", "O -2.668 -2.831 -0.640", "O 1.659 -2.395 -0.500", "O -0.361 -3.222 0.544", "H -3.158 0.264 -1.578", "H -0.751 1.023 -2.735", "H -0.533 -1.494 -2.204", "H -2.964 0.864 2.973", "H -2.853 -1.436 2.042", "H -4.098 0.342 0.822", "H 0.460 3.665 -0.059", "H -1.133 3.651 1.856", "H -1.991 3.577 -0.480", "H 0.955 1.070 3.192", "H 0.688 -1.329 2.630", "H 2.347 0.054 1.398", "H -2.732 -1.940 -1.082", "H 2.808 3.042 -0.521", "H 4.132 2.125 0.278", "H 4.333 2.677 -1.404", "H 0.642 -2.776 0.006", "H -1.233 -3.038 0.055", "H 2.329 -2.279 0.195", "H 1.539 -1.488 -0.944", "H -0.443 -2.801 1.417", "H -3.317 -2.798 0.080"], "intermediate 1": ["O -2.524 -0.506 -1.768", "Si -0.780 -0.110 -1.721", "Si -0.769 0.698 0.522", "Ge -2.715 0.032 1.753", "Ge -0.878 3.090 0.468", "Ge 1.025 0.133 2.004", "O 1.147 -0.137 -1.796", "O 1.711 1.122 -1.384", "C 3.038 1.084 -1.211", "C 3.555 2.419 -0.758", "O 3.717 0.091 -1.400", "O -0.584 -3.184 0.726", "O 1.576 -2.440 -0.386", "O -2.676 -2.853 -0.575", "H -3.144 0.175 -1.464", "H -0.818 1.002 -2.712", "H -0.494 -1.504 -2.161", "H -2.856 0.860 3.053", "H -2.643 -1.453 2.178", "H -4.026 0.220 0.954", "H 0.421 3.725 -0.077", "H -1.124 3.681 1.877", "H -2.036 3.573 -0.436", "H 0.818 -1.278 2.603", "H 2.430 0.162 1.372", "H 1.041 1.118 3.198", "H -0.687 -2.670 1.549", "H 4.283 2.783 -1.499", "H 2.749 3.152 -0.633", "H 4.082 2.278 0.198", "H 0.283 -2.847 0.254", "H -2.759 -3.519 -1.275", "H 2.265 -2.351 0.291", "H 1.534 -1.557 -0.839", "H -2.698 -1.958 -1.039", "H -1.465 -3.029 0.133"], "saddle 2": ["O -0.760 0.494 2.344", "Si -1.442 0.903 0.812", "Si -0.361 1.871 -1.129", "Ge -1.913 3.501 -1.954", "Ge 0.407 0.636 -3.026", "Ge 1.515 3.090 -0.272", "O -0.639 -0.504 0.045", "O -0.837 -1.849 0.843", "C -0.667 -2.939 0.113", "C -0.525 -2.826 -1.370", "O -0.629 -4.004 0.734", "O 1.266 -0.967 2.831", "O 2.099 -0.810 0.405", "O 0.466 -3.385 3.242", "H -0.893 1.176 3.020", "H -1.752 2.335 1.263", "H -2.835 0.399 0.643", "H -1.257 4.393 -3.033", "H -3.147 2.830 -2.600", "H -2.424 4.429 -0.829", "H 0.909 1.581 -4.144", "H -0.723 -0.226 -3.632", "H 1.574 -0.310 -2.668", "H 2.725 2.159 -0.023", "H 1.177 3.770 1.074", "H 1.987 4.195 -1.245", "H 0.045 -3.701 2.409", "H 0.415 -2.304 -1.604", "H -1.341 -2.221 -1.788", "H -0.515 -3.828 -1.812", "H 0.967 -1.933 3.000", "H 0.419 -0.394 2.686", "H 2.591 0.010 0.236", "H 1.725 -0.943 1.916", "H 1.182 -0.624 0.094", "H 1.191 -4.004 3.419"], "the products' complex": ["O 1.055 -2.068 -1.571", "Si 1.973 -1.051 -0.657", "Si 0.693 1.785 -0.202", "Ge 1.230 2.558 -2.410", "Ge -1.643 2.178 0.145", "Ge 1.982 3.009 1.401", "O 1.061 0.169 -0.049", "O -1.841 -0.982 1.531", "C -0.819 -1.240 2.160", "C -0.271 -0.367 3.248", "O -0.086 -2.318 1.929", "O -1.125 -0.840 -2.887", "O -0.721 -3.635 -0.280", "O -2.722 -1.992 -0.923", "H 0.468 -2.729 -1.118", "H 2.986 -0.488 -1.574", "H 2.581 -1.777 0.476", "H 0.888 4.059 -2.520", "H 2.727 2.383 -2.744", "H 0.415 1.805 -3.485", "H -2.521 1.202 -0.663", "H -1.941 3.611 -0.355", "H -2.051 2.108 1.629", "H 1.637 2.585 2.844", "H 3.492 2.768 1.182", "H 1.712 4.523 1.267", "H -2.238 -1.486 -1.618", "H -0.024 -0.970 4.134", "H 0.664 0.092 2.889", "H -0.986 0.423 3.505", "H -0.985 0.119 -2.892", "H -0.294 -1.214 -2.522", "H -0.836 -4.596 -0.339", "H -0.424 -2.858 1.151", "H -2.477 -1.557 -0.077", "H -1.561 -3.208 -0.604"], "saddle 3": ["O -2.547 -0.504 -1.667", "Si -0.803 -0.052 -1.679", "Si -0.724 0.635 0.602", "Ge 1.162 0.044 1.954", "Ge -2.591 -0.150 1.886", "Ge -0.901 3.022 0.690", "O 1.105 -0.012 -1.839", "O 1.640 1.254 -1.410", "C 2.977 1.264 -1.313", "C 3.465 2.598 -0.827", "O 3.682 0.310 -1.584", "O -0.498 -3.242 0.554", "O 1.695 -2.389 -0.557", "O -2.600 -2.843 -0.586", "H -3.172 0.143 -1.307", "H -0.936 1.101 -2.612", "H -0.512 -1.418 -2.196", "H 1.183 0.931 3.222", "H 2.529 0.206 1.263", "H 1.054 -1.419 2.441", "H -2.718 0.637 3.213", "H -2.443 -1.642 2.267", "H -3.937 0.002 1.140", "H 0.343 3.726 0.106", "H -2.127 3.519 -0.113", "H -1.075 3.524 2.143", "H -0.525 -2.801 1.421", "H 3.996 2.442 0.124", "H 4.184 2.997 -1.558", "H 2.644 3.310 -0.679", "H 0.332 -2.891 0.077", "H -3.307 -2.897 0.078", "H 1.601 -1.502 -0.986", "H 1.990 -2.981 -1.266", "H -2.656 -1.903 -0.993", "H -1.507 -3.020 -0.006"], "intermediate 2": ["O -2.645 -0.571 -1.732", "Si -0.571 -0.151 -1.624", "Si -0.755 0.648 0.590", "Ge -2.702 -0.062 1.789", "Ge -0.914 3.036 0.460", "Ge 1.096 0.139 2.022", "O 1.229 -0.135 -1.780", "O 1.727 1.178 -1.473", "C 3.058 1.192 -1.256", "C 3.506 2.571 -0.875", "O 3.760 0.208 -1.348", "O -0.520 -3.238 0.762", "O 1.907 -2.471 -0.345", "O -2.894 -2.908 -0.545", "H -3.286 0.075 -1.392", "H -0.871 0.859 -2.662", "H -0.507 -1.580 -1.987", "H -2.842 0.789 3.071", "H -2.609 -1.540 2.221", "H -3.995 0.119 0.965", "H 0.394 3.676 -0.050", "H -1.225 3.637 1.849", "H -2.050 3.460 -0.498", "H 1.054 1.095 3.237", "H 0.994 -1.300 2.571", "H 2.471 0.300 1.351", "H -2.017 -3.050 -0.102", "H 2.743 3.328 -1.093", "H 3.710 2.568 0.208", "H 4.442 2.800 -1.403", "H 1.850 -1.596 -0.785", "H -2.971 -3.622 -1.195", "H 0.330 -2.937 0.358", "H 2.537 -2.341 0.379", "H -2.838 -1.447 -1.274", "H -0.594 -2.729 1.584"], "saddle 4": ["O -2.815 -0.188 -0.654", "Si -0.998 0.316 -1.140", "Si -0.453 1.242 1.067", "Ge -2.069 0.557 2.715", "Ge -0.696 3.611 0.844", "Ge 1.692 0.743 1.989", "O 0.650 0.804 -1.052", "O 1.448 0.777 -2.544", "C 2.518 0.026 -2.520", "C 3.277 0.055 -3.828", "O 2.893 -0.644 -1.558", "O -0.389 -2.773 1.484", "O 1.468 -2.789 -0.509", "O -2.910 -2.383 0.641", "H -3.402 0.478 -0.256", "H -1.557 1.283 -2.109", "H -0.852 -1.079 -1.603", "H -1.946 1.520 3.920", "H -1.820 -0.873 3.234", "H -3.516 0.642 2.186", "H 0.287 4.171 -0.205", "H -0.424 4.322 2.188", "H -2.129 3.980 0.399", "H 1.981 -0.770 1.918", "H 2.815 1.489 1.241", "H 1.746 1.162 3.477", "H -0.143 -2.090 2.127", "H 3.338 -0.975 -4.213", "H 2.805 0.706 -4.574", "H 4.301 0.403 -3.623", "H 0.291 -2.713 0.767", "H -2.905 -1.057 -0.102", "H 1.902 -1.962 -0.813", "H 1.046 -3.149 -1.304", "H -3.456 -2.309 1.438", "H -1.980 -2.535 0.971"]}, "run_times": ["search by a learned potential (OrbMol-v2) plus a model of solvation (36 atoms): 831 s on 32 vCPUs (AMD EPYC).", "convergence of saddles, with the descents to their ends, by B3LYP-D4 in C-PCM water, in PySCF, 4 runs (36 atoms): 1,384 to 2,085 s each on 16 vCPUs (AMD EPYC, Intel Xeon).", "relaxation of the lowest candidates by B3LYP-D4 in C-PCM water, in PySCF, 5 runs (36 atoms): 100 to 1,411 s each on 16 vCPUs (AMD EPYC, Intel Xeon).", "vibrations by B3LYP-D4 in C-PCM water, in PySCF, 16 runs (36 atoms): 849 to 1,443 s each on 32 vCPUs (AMD EPYC, Intel Xeon).", "search by a learned potential (OrbMol-v2) plus a model of solvation, 3 runs (18 to 19 atoms): 29 to 634 s each on 16 vCPUs (AMD EPYC, Intel Xeon).", "relaxation of the lowest candidates by B3LYP-D4 in C-PCM water, in PySCF, 2 runs (18 to 19 atoms): 210 to 327 s each on 8 vCPUs (Intel Xeon).", "vibrations by B3LYP-D4 in C-PCM water, in PySCF, 3 runs (18 to 19 atoms): 214 to 451 s each on 16 vCPUs (AMD EPYC).", "relaxation of the lowest candidates by B3LYP-D4 in C-PCM water, in PySCF, 3 runs (8 to 18 atoms): 30 to 246 s each on 4 vCPUs (AMD EPYC).", "search by a learned potential (OrbMol-v2) plus a model of solvation, 2 runs (8 to 9 atoms): 22 to 279 s each on 4 vCPUs (AMD EPYC).", "vibrations by B3LYP-D4 in C-PCM water, in PySCF, 2 runs (8 to 9 atoms): 50 to 58 s each on 4 vCPUs (AMD EPYC).", "def2-TZVPD single points in PySCF, in four functionals in SMD water, and in ωB97M-V also in C-PCM and a vacuum, 8 runs (36 atoms): 1,373 to 2,776 s each on 8 vCPUs (AMD EPYC, Intel Xeon).", "def2-TZVPD single points in PySCF, in four functionals in SMD water, and in ωB97M-V also in C-PCM and a vacuum, 5 runs (8 to 19 atoms): 44 to 438 s each on 4 vCPUs (AMD EPYC)."]}